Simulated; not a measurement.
{"formula": "CuTaN2", "space_group": "R-3m", "property": "orbital make-up of the electronic states", "method": {"name": "r²SCAN, with Löwdin's projections of the states", "program": "our DFT code", "known_error": "In our tests on 61 crystals, our DFT code and VASP agreed within 0.05 eV on a centre and 1 point on a share nine times in ten, but another choice of orbitals often changes a share by 10 to 60% of itself, and typically moves a centre by 0.1 eV, or by 0.3 for an early metal's d and 0.7 for a metal's p."}, "notes": ["Our DFT code projects the states on free atoms' orbitals, made orthogonal by Löwdin's method, and our own script averages over energy, so counts and shares are approximate.", "A shell's centre is the mean energy of the middle 80% of its filled states, over all its element's atoms, and its marks are the means around their 10% and 90% points. Its count includes its share of the bonds, so a formally empty shell has one too.", "What a shell has below the lowest energy that is counted, as in the 2s bands of N, O and F, is left out, so its count can be short.", "Energies are from the valence-band top, and states are counted down to −12 eV. A shell may have gaps between its marks, so its centre is a mean and needn't be a level. Weight in a distant band can pull a mark far out, and the centre too.", "The shares of the highest filled and the lowest empty state are means over any states that are degenerate with them. Those within 0.3 eV can differ, since a flatter band nearby can outweigh that state.", "The rest of the states lies in shells that aren't named, such as most elements' outer s, or in no orbital, as between the atoms. Most metals' empty p shells aren't projected on, so their neighbours' counts and shares take in part of that weight.", "These states are calculated without spin–orbit coupling, which would split Ta 5d."], "values": {"filled_shells": {"Cu 3d": {"electrons_per_atom": 9.6, "centre_eV": -1.89, "lower_mark_eV": -3.8, "upper_mark_eV": -0.9}, "Ta 5d": {"electrons_per_atom": 2.6, "centre_eV": -4.76, "lower_mark_eV": -6.7, "upper_mark_eV": -1.5}, "N 2p": {"electrons_per_atom": 4.3, "centre_eV": -4.12, "lower_mark_eV": -6.4, "upper_mark_eV": -1.2}}, "shares_within_0.3_eV_of_the_valence_band_top_percent": {"Cu 3d": 48, "N 2p": 40, "Ta 5d": 4, "the rest": 9}, "shares_within_0.3_eV_of_the_conduction_band_bottom_percent": {"Ta 5d": 55, "N 2p": 20, "Cu 3d": 3, "the rest": 21}, "shares_of_the_highest_filled_state_percent": {"N 2p": 65, "Cu 3d": 33, "the rest": 2}, "shares_of_the_lowest_empty_state_percent": {"Ta 5d": 63, "N 2p": 20, "the rest": 16}}, "structure": {"cell": {"a": 3.139, "c": 17.389}, "sites": [["Cu", "3a", 0, 0, 0], ["Ta", "3b", 0, 0, 0.5], ["N", "6c", 0, 0, 0.1061]], "relaxed_in": "r²SCAN", "starting_structure": "a calculated one from the Materials Project"}, "ground_state": {"method": "r²SCAN", "program": "our DFT code", "energy_above_hull_meV_per_atom": 149, "magnetic_order": "none"}, "notes_on_the_results": {"notes": ["The remaining notes are on the crystal's structure and ground state.", "At its size, the gap in r²SCAN is typically 20 to 40% too narrow, by our tests, and can be under half the real one."]}, "run_times": {"this_property": ["Our DFT code, r²SCAN single point with density of states (4 atoms, 11×11×11 k-mesh, 21×21×21 k-mesh for the density of states): 15 s on 4 vCPUs (AMD EPYC)."]}}